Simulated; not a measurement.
{"formula": "Ca2GeS4", "space_group": "Pnma", "property": "Seebeck coefficient against doping and temperature", "of": {"carriers": "electrons"}, "method": {"name": "Boltzmann equation at a constant relaxation time, on r²SCAN's bands with spin–orbit coupling and without rVV10", "program": "The DFT code and BoltzTraP2 26.3.1", "known_error": "In our only tests with gaps over 1 eV in r²SCAN, on three oxides and TiCoSb, whose gaps reach 2.2 eV, it fell short of all 14 measured coefficients, typically by a third. Our checks add no k-points between the lines that a note describes, so a value can occasionally be off by several times what they show, above all where many bands cross near an edge, as in a supercell."}, "notes": ["Each mass is that of one parabolic band with as many electrons and the same conductivity or Seebeck coefficient.", "The values without an axis are for grains of all orientations side by side.", "While one sign of carrier conducts, the coefficient depends on how the relaxation time changes with energy, and not on its length. The second set of values has scattering in proportion to the density of states, which in doped crystals missed measurements by more, nearly always falling short, and sometimes had the wrong sign.", "The highest power factor is sought among the dopings of 10¹⁷ to 10²¹ per cm³ that give the coefficient the carriers' own sign, and leave the Fermi level within 0.5 eV of the gap.", "Doping only moves the Fermi level in the static crystal's bands, which is crude at 10²¹ per cm³. Phonon drag and polarons are left out, and whether the crystal can be so doped or so heated isn't calculated.", "The remaining notes are on the crystal's structure and ground state.", "The gap in r²SCAN+rVV10 is typically 20 to 30% too narrow, by our tests."], "caution": "The crystal's structure or ground state is in some doubt; see the notes after the results.", "values": {"net_doping_per_cm3": [1e+18, 1e+19, 1e+20, 1e+21], "seebeck_coefficient_microvolt_per_K": {"300 K": [-585, -387, -196, -48], "600 K": [-663, -464, -268, -89], "900 K": [-704, -505, -308, -120]}, "seebeck_coefficient_with_scattering_by_density_of_states_microvolt_per_K": {"300 K": [-542, -345, -159, -39], "600 K": [-627, -429, -235, -69], "900 K": [-672, -474, -278, -95]}, "seebeck_coefficient_by_axis_microvolt_per_K": {"a": {"300 K": [-623, -426, -242, -61], "600 K": [-702, -504, -306, -100], "900 K": [-732, -533, -334, -133]}, "b": {"300 K": [-594, -396, -205, -53], "600 K": [-672, -474, -278, -95], "900 K": [-710, -512, -314, -121]}, "c": {"300 K": [-565, -368, -174, -22], "600 K": [-632, -434, -237, -64], "900 K": [-677, -479, -282, -107]}}, "conductivity_over_relaxation_time_1e18_per_ohm_m_s": {"300 K": [0.024, 0.24, 2.3, 18], "600 K": [0.021, 0.21, 2.0, 16], "900 K": [0.018, 0.18, 1.8, 15]}, "conductivity_over_relaxation_time_by_axis_1e18_per_ohm_m_s": {"a": {"300 K": [0.0051, 0.051, 0.52, 7.5], "600 K": [0.0061, 0.061, 0.63, 6.8], "900 K": [0.0063, 0.063, 0.63, 6.2]}, "b": {"300 K": [0.04, 0.4, 3.9, 34], "600 K": [0.036, 0.36, 3.6, 32], "900 K": [0.033, 0.33, 3.3, 29]}, "c": {"300 K": [0.028, 0.28, 2.6, 12], "600 K": [0.019, 0.19, 1.8, 11], "900 K": [0.015, 0.15, 1.4, 9.9]}}, "fermi_level_above_the_conduction_band_bottom_eV": {"300 K": [-0.11, -0.05, 0.02, 0.16], "600 K": [-0.28, -0.16, -0.04, 0.15], "900 K": [-0.47, -0.29, -0.11, 0.13]}, "conductivity_mass_in_electron_masses": {"300 K": [1.2, 1.2, 1.2, 1.6], "600 K": [1.4, 1.4, 1.4, 1.7], "900 K": [1.6, 1.6, 1.6, 1.9]}, "seebeck_mass_in_electron_masses": {"300 K": [2.0, 2.0, 2.0, 1.6], "600 K": [1.9, 1.9, 1.8, 1.6], "900 K": [1.7, 1.7, 1.7, 1.5]}, "highest_power_factor_over_relaxation_time_1e10_W_per_m_K2_s": {"300 K": 9.4, "600 K": 18, "900 K": 25}, "doping_at_that_power_factor_per_cm3": {"300 K": 2e+20, "600 K": 3e+20, "900 K": 5e+20}, "seebeck_coefficient_at_that_power_factor_microvolt_per_K": {"300 K": -159, "600 K": -171, "900 K": -177}, "gap_of_these_bands_eV": 2.97}, "structure": {"cell": {"a": 13.603, "b": 8.171, "c": 6.305}, "sites": [["Ca", "4a", 0, 0, 0], ["Ca", "4c", 0.2268, 0.25, 0.4825], ["Ge", "4c", 0.4069, 0.25, 0.9074], ["S", "4c", 0.0582, 0.25, 0.7296], ["S", "4c", 0.4076, 0.25, 0.2554], ["S", "8d", 0.169, 0.5368, 0.2601]], "relaxed_in": "r²SCAN+rVV10", "starting_structure": "a calculated one from the Materials Project"}, "ground_state": {"method": "r²SCAN+rVV10", "program": "dft", "energy_above_hull_meV_per_atom": 0, "magnetic_order": "none"}, "notes_on_the_results": {"notes": ["The bands have a gap of 2.97 eV, against a gap of 2.99 eV without spin–orbit coupling.", "The sums count the calculated bands' states within 1.2 eV of the band edges, with BoltzTraP2's limit on the Fermi function's argument (fd._FD_XMAX) set to 60. For the second set, our script finds the mean squared velocity at each energy in bins of 0.005 meV, on up to eight randomly shifted k-meshes.", "BoltzTraP2 interpolated the bands from 441 k-points that symmetry leaves distinct, and misses further points near the edges by about 1 meV. The crystal's lattice planes lie up to 13.6 Å apart, so each k-point near a band edge was put on a line of 16 across the zone, at right angles to those planes. As a check, the sums were repeated with lines of half as many, and with a Fourier series that is smoother from one line to the next, each time with other random shifts. That changes the given tables of Seebeck coefficients and conductivities by 4% or less, with a coefficient's size taken as at least 86 μV/K and at most 500.", "The remaining notes are on the crystal's structure and ground state.", "Learned potentials relaxed some other structures of this formula and put them higher, and DFT didn't calculate them, so one may still be lower."]}, "run_times": {"this_property": ["r²SCAN single point (28 atoms, 18 k-points): 13 s on 4 vCPUs (AMD EPYC).", "r²SCAN single point (28 atoms, 60 k-points): 9 s on 16 vCPUs (AMD EPYC).", "r²SCAN single point with band energies, 3 runs (28 atoms, 18 k-points): from 13 s (bands at 24 k-points) to 29 s (bands at 81 k-points) on 16 vCPUs (AMD EPYC), summing to 68 s.", "r²SCAN+SOC single point with band energies, 3 runs (28 atoms, 18 k-points): from 35 s (bands at 18 k-points) to 98 s (bands at 74 k-points) on 16 vCPUs (AMD EPYC), summing to 3.3 min.", "r²SCAN+SOC single point with band energies, 2 runs (28 atoms, 18 k-points): 4.2 min (bands at 170 k-points) and 33 min (bands at 171 k-points) on 16 vCPUs (Intel Xeon).", "BoltzTraP2, band interpolation and Boltzmann transport, 3 runs (28 atoms, 28 bands): from 11 s (237 irreducible k-points) to 15 s (441 irreducible k-points) on 4 vCPUs (Intel Xeon), summing to 39 s.", "Together these used 11 vCPU-hours."]}}